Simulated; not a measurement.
{"material": "amorphous SiO₂/largely crystalline HfO₂ with an oxide layer of 75% La and 25% B", "family": "dipole layers between amorphous silica and largely crystalline hafnia", "design": {"dopant": "B", "codopant": "La", "share": 75}, "added_cations_1e14_per_cm2": {"B": 1.81, "La": 5.44}, "method": "Learned potentials made this structure. NEP89 quenched the two films, and PET-MAD relaxed them, and then, with every mass set to 25 u, melted the middle of the stack at 5000 K, held it at 3200 K for 4.5 ps, cooled it to 1400 K in 9 ps and then to 100 K, and relaxed it. r²SCAN at 500 eV (PAW, Γ point, dipole correction) then relaxed it for up to 12 steps, towards 0.12 eV/Å. Atoms tagged 0 stayed where the potentials put them, and those tagged 2 moved as one body. The undoped stacks' and crystalline oxides' values were calculated beforehand in the DFT code, with the same PAW files. A threshold shift is the vacuum step of a blank, which is the same stack with a layer of HfO₂, less this stack's.", "check_against_measurements": "This method missed its check: for six elements, differences between mean shifts were 0.32 V off, where 0.25 was allowed and predicting no change gives 0.44. That supports a large change's direction, and not its size. The other quantities are unchecked.", "limits": "There is no silicon channel, gate metal or fixed charge, and the layer was put at the interface by hand. The potentials have no explicit long-range electrostatics. PET-MAD's energies favour large dipoles more than r²SCAN's do, so it probably exaggerates differences between layers. The slab's free faces can set its gap. The melt's height is fixed by an assumed volume for each oxide, which the added thickness mostly repeats.", "note": "This is one small glass. Its step scatters from glass to glass by 0.6 to 1.2 V, depending on the layer, so only the mean of many is a prediction. A state's shares are as the DFT code divides it among the atoms, and another division would give other shares.", "zero_of_the_shifts": "The blank only adds HfO₂ to HfO₂, which should shift nothing, yet its vacuum step lies 0.26 ± 0.05 V from that of the stack with no layer, for an unknown cause. So the zero of these shifts is unsure by about that much, and those from the blank were mostly more negative than the measured ones.", "threshold_shift_of_all_cells_V": {"mean": -0.609, "standard_error": 0.068, "cells": 127, "mean_from_the_stack_with_no_layer": -0.345}, "r2SCAN": {"vacuum_step_hafnia_less_silica_eV": -2.195, "slab_gap_eV": 3.698, "highest_filled_state_shares": {"O": 0.96, "Si": 0.01, "Hf": 0.02, "B": 0.0, "La": 0.01}, "lowest_empty_state_shares": {"O": 0.43, "Si": 0.0, "Hf": 0.57, "B": 0.0, "La": 0.0}, "threshold_shift_V": 0.299, "largest_force_left_eV_per_angstrom": 0.104, "dopants": {"B": {"effective_coordination_number": 2.91, "oxygen_bond_angstrom": 1.365, "share_of_its_oxygens_on_Si": 0.2, "share_of_its_oxygens_on_Hf": 0.4}, "La": {"effective_coordination_number": 5.31, "oxygen_bond_angstrom": 2.434, "share_of_its_oxygens_on_Si": 0.34, "share_of_its_oxygens_on_Hf": 0.72}}, "Si_O_Si_bridges": 42, "oxygens_on_one_Si": 12, "O_O_bonds": 0}, "structure_from_the_learned_potentials": {"cell_angstrom": [10.5, 10.5, 29.0], "elements": "O O O O Si Si O Si Si Si Si O O Si O O O O Si O O O Si O O O Si Si O Si Si Si Si O O O O Si O O O Si O Si O O O O Si O O O O O O Si Si O Si O O O O O Si O O O O Si O O Hf O O O O O O O O O O O O O O Hf O Hf O Hf O O Hf O O O O O Hf Hf O Hf O O O O O Hf O Hf Hf Hf O Hf O Hf O Hf O O O O O O Hf Hf Hf O Hf O O O Hf Hf Hf O O O O Hf Hf O O O B La B La La O La O La O O La O O O O O O", "tags": "11100110101111110100100100100100010101110111101110000011010011101010010111211112112221122211221212112121222222211222121212121112221211212112111211111111111111111111", "positions_angstrom": [[1.918, 3.349, 10.494], [2.55, 7.017, 12.926], [4.28, 2.744, 13.04], [1.158, 9.436, 7.16], [10.282, 9.322, 7.966], [5.775, 6.676, 12.525], [2.879, 1.176, 14.84], [3.871, 9.848, 6.474], [3.391, 1.404, 13.298], [7.702, 5.45, 6.426], [3.722, 0.255, 9.375], [4.828, 5.431, 13.04], [1.294, 5.872, 10.893], [0.194, 4.27, 15.311], [10.43, 8.535, 14.751], [8.494, 0.35, 14.282], [6.388, 6.367, 6.226], [9.58, 9.856, 12.079], [8.786, 3.986, 8.819], [4.925, 8.612, 6.304], [10.277, 4.506, 9.223], [4.45, 1.598, 8.796], [5.206, 7.167, 6.987], [8.112, 1.605, 12.035], [5.641, 7.363, 8.552], [8.546, 9.056, 5.386], [4.704, 4.056, 13.903], [4.771, 2.083, 7.282], [7.656, 3.997, 5.691], [1.276, 4.671, 9.802], [1.164, 9.407, 5.548], [3.706, 4.853, 7.882], [9.131, 0.048, 5.789], [4.755, 5.003, 9.126], [3.899, 6.18, 6.947], [8.178, 3.373, 10.168], [9.299, 10.493, 7.419], [9.081, 2.706, 11.375], [6.831, 9.934, 12.274], [7.067, 6.745, 13.458], [9.624, 7.906, 7.506], [10.258, 8.815, 10.982], [3.584, 7.081, 10.385], [8.264, 0.135, 12.679], [4.658, 10.004, 10.52], [0.422, 7.996, 5.14], [2.291, 0.753, 9.982], [6.086, 6.405, 10.958], [4.992, 6.488, 9.77], [3.931, 3.467, 7.051], [6.352, 2.299, 7.15], [4.395, 0.877, 6.239], [0.125, 0.099, 5.083], [2.744, 9.601, 5.289], [0.59, 5.387, 14.244], [1.511, 1.844, 10.909], [9.46, 7.758, 5.87], [1.355, 8.493, 11.225], [7.792, 2.586, 6.497], [8.871, 6.288, 5.65], [5.995, 3.8, 14.834], [5.034, 8.159, 12.602], [9.478, 3.882, 12.366], [8.246, 1.367, 5.507], [5.24, 9.69, 12.033], [8.867, 2.793, 7.708], [2.029, 1.489, 12.422], [2.251, 5.004, 8.581], [7.91, 5.144, 8.031], [2.253, 7.13, 11.373], [3.472, 9.816, 8.062], [10.301, 9.531, 9.537], [2.074, 0.7, 19.275], [7.639, 5.919, 20.32], [1.52, 9.435, 23.915], [1.123, 4.567, 16.663], [8.872, 6.875, 15.469], [6.963, 3.4, 17.55], [5.92, 9.164, 20.215], [6.763, 5.936, 23.917], [6.482, 7.858, 18.023], [3.472, 4.063, 17.734], [1.835, 7.684, 22.098], [9.578, 9.44, 23.865], [9.575, 5.944, 23.872], [2.903, 2.33, 20.241], [9.347, 4.561, 18.776], [5.616, 0.687, 23.486], [4.365, 4.194, 21.905], [8.207, 5.94, 22.395], [9.248, 0.85, 17.102], [7.516, 7.821, 19.634], [4.365, 0.687, 21.9], [7.091, 4.189, 22.102], [5.345, 4.496, 16.749], [7.09, 0.688, 22.101], [3.395, 5.932, 20.346], [4.321, 5.947, 23.863], [5.495, 5.14, 18.827], [2.078, 1.172, 17.286], [5.619, 4.188, 23.489], [3.972, 0.17, 16.483], [7.089, 7.689, 22.104], [3.89, 4.126, 19.702], [1.838, 0.687, 22.098], [9.617, 0.688, 21.911], [9.577, 2.438, 23.866], [6.764, 9.439, 23.917], [1.836, 4.191, 22.092], [2.953, 9.436, 22.381], [4.322, 9.439, 23.854], [5.596, 0.631, 19.896], [0.373, 5.901, 18.172], [0.373, 0.686, 23.492], [9.616, 4.191, 21.912], [5.615, 7.688, 23.49], [4.592, 2.246, 16.472], [0.373, 4.187, 23.493], [9.538, 7.313, 19.002], [0.37, 7.685, 23.496], [0.348, 1.837, 19.433], [1.519, 5.933, 23.916], [0.491, 7.104, 16.523], [1.52, 2.44, 23.909], [4.645, 6.355, 16.241], [7.106, 0.701, 18.657], [7.174, 4.048, 19.393], [2.956, 5.938, 22.384], [8.205, 9.438, 22.394], [4.322, 2.439, 23.854], [10.433, 3.606, 20.096], [6.764, 2.438, 23.913], [0.36, 9.97, 18.917], [4.114, 0.179, 18.601], [8.207, 2.438, 22.392], [0.41, 8.384, 20.066], [2.954, 2.44, 22.379], [5.815, 10.212, 15.948], [8.454, 2.512, 20.231], [9.618, 7.685, 21.911], [1.396, 4.64, 19.382], [2.588, 2.938, 16.285], [9.095, 0.693, 19.103], [4.365, 7.687, 21.902], [9.092, 4.46, 15.693], [2.472, 9.426, 20.291], [10.124, 7.538, 15.579], [4.096, 7.777, 19.184], [8.359, 5.611, 15.902], [6.325, 7.856, 15.71], [0.17, 0.316, 15.376], [4.346, 0.138, 12.998], [9.334, 6.082, 12.744], [7.149, 5.685, 16.412], [7.128, 1.614, 16.069], [8.668, 9.443, 20.241], [0.662, 2.724, 15.142], [2.541, 6.791, 15.105], [1.603, 7.279, 18.988], [3.452, 4.281, 14.962], [3.238, 8.877, 16.258], [9.402, 7.479, 11.045], [10.395, 1.847, 10.834], [5.623, 2.764, 19.973]]}, "structure_after_r2SCAN": {"cell_angstrom": [10.5, 10.5, 29.0], "elements": "O O O O Si Si O Si Si Si Si O O Si O O O O Si O O O Si O O O Si Si O Si Si Si Si O O O O Si O O O Si O Si O O O O Si O O O O O O Si Si O Si O O O O O Si O O O O Si O O Hf O O O O O O O O O O O O O O Hf O Hf O Hf O O Hf O O O O O Hf Hf O Hf O O O O O Hf O Hf Hf Hf O Hf O Hf O Hf O O O O O O Hf Hf Hf O Hf O O O Hf Hf Hf O O O O Hf Hf O O O B La B La La O La O La O O La O O O O O O", "tags": "11100110101111110100100100100100010101110111101110000011010011101010010111211112112221122211221212112121222222211222121212121112221211212112111211111111111111111111", "positions_angstrom": [[1.914, 3.32, 10.493], [2.606, 7.002, 12.91], [4.295, 2.643, 12.986], [1.158, 9.436, 7.16], [10.282, 9.322, 7.966], [5.784, 6.601, 12.496], [2.896, 1.071, 14.803], [3.871, 9.848, 6.474], [3.389, 1.317, 13.256], [7.702, 5.45, 6.426], [3.736, 0.246, 9.368], [4.843, 5.336, 12.975], [1.306, 5.834, 10.91], [0.236, 4.224, 15.244], [10.474, 8.494, 14.73], [8.497, 0.349, 14.205], [6.388, 6.367, 6.226], [9.589, 9.812, 12.064], [8.786, 3.986, 8.819], [4.925, 8.612, 6.304], [10.281, 4.492, 9.231], [4.45, 1.598, 8.796], [5.206, 7.167, 6.987], [8.068, 1.522, 11.908], [5.641, 7.363, 8.552], [8.546, 9.056, 5.386], [4.726, 3.961, 13.839], [4.771, 2.083, 7.282], [7.656, 3.997, 5.691], [1.286, 4.648, 9.802], [1.164, 9.407, 5.548], [3.706, 4.853, 7.882], [9.131, 0.048, 5.789], [4.765, 4.988, 9.114], [3.899, 6.18, 6.947], [8.18, 3.39, 10.174], [9.299, 10.493, 7.419], [9.072, 2.649, 11.346], [6.834, 9.852, 12.249], [7.071, 6.659, 13.436], [9.624, 7.906, 7.506], [10.26, 8.766, 10.967], [3.59, 7.058, 10.37], [8.254, 0.086, 12.611], [4.681, 9.97, 10.488], [0.422, 7.996, 5.14], [2.305, 0.73, 9.979], [6.104, 6.36, 10.928], [4.998, 6.471, 9.756], [3.931, 3.467, 7.051], [6.352, 2.299, 7.15], [4.395, 0.877, 6.239], [0.125, 0.099, 5.083], [2.744, 9.601, 5.289], [0.619, 5.345, 14.18], [1.506, 1.811, 10.895], [9.46, 7.758, 5.87], [1.35, 8.446, 11.226], [7.792, 2.586, 6.497], [8.871, 6.288, 5.65], [6.029, 3.711, 14.761], [5.055, 8.088, 12.573], [9.462, 3.755, 12.418], [8.246, 1.367, 5.507], [5.244, 9.617, 11.994], [8.867, 2.793, 7.708], [2.008, 1.436, 12.413], [2.251, 5.004, 8.581], [7.91, 5.144, 8.031], [2.266, 7.098, 11.366], [3.472, 9.816, 8.062], [10.309, 9.507, 9.538], [2.11, 0.622, 19.208], [7.673, 5.843, 20.272], [1.562, 9.35, 23.858], [1.164, 4.513, 16.601], [8.89, 6.839, 15.425], [7.012, 3.314, 17.494], [5.946, 9.079, 20.167], [6.804, 5.851, 23.861], [6.504, 7.76, 17.986], [3.505, 3.972, 17.686], [1.876, 7.599, 22.042], [9.619, 9.354, 23.809], [9.616, 5.859, 23.816], [2.932, 2.247, 20.186], [9.371, 4.476, 18.737], [5.657, 0.602, 23.43], [4.406, 4.109, 21.848], [8.248, 5.855, 22.339], [9.286, 0.77, 17.024], [7.548, 7.74, 19.581], [4.406, 0.602, 21.844], [7.132, 4.104, 22.046], [5.384, 4.396, 16.689], [7.131, 0.603, 22.045], [3.432, 5.846, 20.29], [4.362, 5.862, 23.807], [5.54, 5.047, 18.768], [2.116, 1.084, 17.227], [5.66, 4.103, 23.433], [4.02, 0.09, 16.443], [7.13, 7.603, 22.048], [3.944, 4.042, 19.642], [1.88, 0.602, 22.041], [9.659, 0.603, 21.855], [9.618, 2.353, 23.81], [6.805, 9.353, 23.861], [1.877, 4.106, 22.036], [2.994, 9.351, 22.325], [4.363, 9.354, 23.798], [5.639, 0.548, 19.848], [0.382, 5.821, 18.118], [0.414, 0.601, 23.436], [9.658, 4.106, 21.856], [5.656, 7.602, 23.434], [4.632, 2.161, 16.42], [0.414, 4.102, 23.437], [9.555, 7.243, 18.947], [0.412, 7.6, 23.44], [0.384, 1.76, 19.351], [1.561, 5.848, 23.86], [0.511, 7.033, 16.477], [1.561, 2.355, 23.853], [4.67, 6.232, 16.169], [7.145, 0.613, 18.615], [7.221, 3.968, 19.323], [2.997, 5.853, 22.328], [8.246, 9.353, 22.338], [4.364, 2.354, 23.798], [10.469, 3.517, 20.036], [6.805, 2.353, 23.857], [0.398, 9.892, 18.854], [4.155, 0.11, 18.56], [8.249, 2.353, 22.336], [0.435, 8.31, 20.001], [2.996, 2.354, 22.323], [5.858, 10.146, 15.895], [8.495, 2.422, 20.179], [9.659, 7.6, 21.855], [1.41, 4.57, 19.331], [2.61, 2.862, 16.243], [9.138, 0.612, 19.016], [4.406, 7.602, 21.846], [9.14, 4.424, 15.64], [2.497, 9.348, 20.239], [10.147, 7.486, 15.541], [4.112, 7.71, 19.084], [8.393, 5.567, 15.848], [6.3, 7.782, 15.672], [0.176, 0.281, 15.233], [4.325, 0.036, 12.963], [9.334, 5.986, 12.684], [7.181, 5.609, 16.364], [7.161, 1.542, 15.996], [8.709, 9.366, 20.184], [0.698, 2.679, 15.077], [2.572, 6.701, 15.077], [1.617, 7.195, 18.936], [3.479, 4.171, 14.905], [3.416, 8.73, 16.346], [9.393, 7.438, 11.032], [10.391, 1.809, 10.8], [5.665, 2.68, 19.921]]}, "run_times": ["melt and quench of 2 cells with the learned potential PET-MAD, 64 runs (164 atoms): 2,073 to 5,187 s each on 4 vCPUs (AMD EPYC, Intel Xeon).", "r²SCAN relaxation, 127 runs (164 atoms): 141 to 1,256 s each on 16 vCPUs (AMD EPYC, Intel Xeon).", "HSE06 single point, 4 runs (164 atoms): 614 to 1,033 s each on 16 vCPUs (Intel Xeon)."]}